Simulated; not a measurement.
{"formula": "AgI", "space_group": "P6_3mc", "property": "relaxed structure and ground state", "method": {"name": "r²SCAN", "program": "dft", "spin_orbit_shift_from": {"band gap": "r²SCAN+SOC", "formation energy": "r²SCAN+SOC"}, "in_general": "The crystal is relaxed with density functional theory in a plane-wave PAW code, using r²SCAN, a meta-GGA functional, with spin. DFT starts from a learned potential's guess (PET-MAD or PET-OMat) where that lies near the starting structure, and from the starting structure too where the guess goes far. A few collinear magnetic orders are tried wherever a moment survives, and the relaxation keeps the starting symmetry unless such an order lowers it. All this is at 0 K, for perfectly ordered crystals, without zero-point energy, spin–orbit coupling, a Hubbard U or long-range dispersion forces."}, "values": {"volume_Å3_per_atom": 35.57, "density_g_per_cm3": 5.48, "formation_energy_eV_per_atom": -0.308, "cohesive_energy_eV_per_atom": 2.37, "band_gap_eV": 1.86, "least_direct_gap_eV": 1.86, "formation_energy_with_spin_orbit_eV_per_atom": -0.294, "band_gap_with_spin_orbit_eV": 1.64, "magnetic_order": "none"}, "structure": {"cell": {"a": 4.651, "c": 7.596}, "sites": [["Ag", "2b", "1/3", "2/3", 0], ["I", "2b", "1/3", "2/3", 0.3752]], "relaxed_in": "r²SCAN", "starting_structure": "a measured one from the Crystallography Open Database", "before_relaxation": {"space_group": "P6_3mc", "cell": {"a": 4.59, "c": 7.52}, "sites": [["Ag", "2b", "1/3", "2/3", 0], ["I", "2b", "1/3", "2/3", 0.37]]}}, "measured": ["Measured at an unlisted temperature: a = 4.590 Å and c = 7.520 Å (Helmholz, The Journal of Chemical Physics, 1935; COD 1011025). Cells that old were often given in kX units, and so may be 0.2% too short. The relaxed volume is 3.7% larger. In the measured cell, the relaxed fractional coordinates put every atom within 0.02 Å of its measured place."], "notes_on_the_results": {"notes": ["Relaxed AgI: space group P6_3mc, 4 atoms in the primitive cell, 35.57 Å³ per atom, 5.48 g/cm³", "Neighbours: Ag has 4 I at 2.85 Å [AgI₄ tetrahedron]. I has 4 Ag at 2.85 Å.", "Formation energy: −0.308 eV per atom, from fcc Ag (space group Fm-3m) and solid I₂ (space group Cmce).", "Magnetism: no moments survive from a start with parallel spins.", "Band gap (r²SCAN): 1.86 eV, direct, at Γ.", "Band gap in r²SCAN, with spin–orbit coupling: 1.64 eV, against 1.86 eV without it. With it the gap is direct, or nearly so.", "In r²SCAN the coupling raises the formation energy by 0.014 eV per atom, to −0.294."]}, "run_times": {"this_calculation": ["The learned potential PET-MAD, first guess at the structure, which DFT may not use (4 atoms): 11 s on 4 vCPUs (AMD EPYC).", "r²SCAN single point, 2 runs (4 atoms, 75 k-points): 5 s and 7 s (spin-polarised) on 4 vCPUs.", "r²SCAN relaxation, 2 runs (4 atoms): 9 s (75 k-points, 5 steps) and 15 s (320 k-points, 4 steps) on 4 vCPUs (AMD EPYC).", "r²SCAN single point with band energies, 2 runs (4 atoms, 75 k-points): 2 s (bands at 3 k-points) and 6 s (bands at 60 k-points) on 4 vCPUs (AMD EPYC).", "r²SCAN+SOC single point with band energies (4 atoms, 75 k-points, bands at 7 k-points): 14 s on 4 vCPUs (AMD EPYC).", "r²SCAN+SOC single point with band energies (4 atoms, 75 k-points, with a search for the band edges over many further k-points): 23 s on 16 vCPUs (AMD EPYC).", "Together these used 11 vCPU-minutes."]}}